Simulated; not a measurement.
{"material": "perovskite PbTiO₃, as a (001) film at +2% biaxial strain", "wanted": "its permittivity, soft modes and gap, as a capacitor's dielectric", "series": ["perovskite ATiO₃, as a (001) film at +2% biaxial strain: A changes", "perovskite PbTiO₃, as a (001) film under biaxial strain: the strain changes", "perovskite PbTiO₃, as a (hkl) film at +2% biaxial strain: the film's plane changes"], "method": "Plane-wave PAW DFT in VASP 6.6.1 (a patched build, r10), at 0 K and without spin, in a neutral periodic cell, Pb₄Ti₄O₁₂. It has a cutoff of 600 eV, mostly the GW potentials, a correction for Pulay stress, and 16 k-points, moved a quarter of a step off Γ. The learned potential PET-MAD searched for distortions from 34 shaken starts, in 2 orientations, and PBEsol relaxed its lowest minimum. Each functional relaxed the atoms and the lattice itself, and went on downhill wherever a vibration at Γ was unstable, alone or with a strain, whose stiffness was taken from the learned potential. So only distortions with this cell's period were tried. The film is a bulk cell with no surfaces, which can stretch and shear out of its plane. Its strain is counted from the stress-free cell's lattice in the same functional, made cubic at its own volume, and is positive in tension. Force constants are by central differences: along all 57 directions in PBEsol, and along the soft and polar ones (15 in r²SCAN+rVV10 and 15 in the LDA) in the others, with PBEsol's between the rest. Optical permittivities and Born charges are by perturbation theory, which VASP doesn't have for meta-GGAs. So each permittivity that is labelled r²SCAN+rVV10 has that functional's structure and forces, but PBEsol's optical part and Born charges on that structure. For fields of 1 MV/cm, the atoms are relaxed at fixed strain under the field's forces on their zero-field Born charges, with the symmetry that the field leaves. Gaps are on a finer mesh through Γ. A hybrid's is for the r²SCAN+rVV10 structure, as PBEsol's gap there plus the hybrid's change from it on a coarse mesh. The dielectric-dependent hybrid is PBE0 with its share of exact exchange set to 1 over PBEsol's mean optical permittivity there.", "definitions": "Permittivities are relative and at fixed strain, for one domain with classical ions at 0 K, and have no part from moving walls, hopping defects or carriers. a, b and c are the conventional axes of the ideal perovskite structure, as this cell deforms them. Where it shears them, values along a, b and c are along the three perpendicular directions that lie nearest to them. A mean is a third of the trace. A numerical range is for every force constant being 0.1 eV/Å² stiffer or softer, and a permittivity is given as over a value where a direction that carries a dipole is too flat to resolve. The permittivity between two fields is the change in electric displacement over the change in field, each applied to the relaxed cell. An axis's soft mode is the lowest transverse vibration that gives at least a tenth of the ions' permittivity along it, or else the one that gives most. Where several give about a tenth, a slight change in the forces can change which that is. Even with no strain, a film's plane can split equal vibrations, and so their share. A negative frequency is an imaginary one. A polar distortion is one that allows a polarisation which the ions on their ideal sites wouldn't, and may be only a dopant's off-centring. Shifts are from the nearest ideal sites, less the anions' mean shift. Their polarisation has no part from the electrons, and includes that of the atoms that move around a dopant or vacancy, which isn't ferroelectricity. Space groups hold within 0.012 Å, and coordinations are Hoppe's effective ones. A cell's framework is the bonds of the cations on Ti's sites, up to 1.3 times each one's mean length. The cell counts as its phase while it keeps most of the ideal framework's bonds, gains few others, and keeps roughly its shape, so it may be tilted, distorted, or rebuilt around a dopant.", "known_errors": ["Against measurements, where the first method is judged by marks that were set beforehand. In these checks alone, a cell with any polar distortion counts as having a 1/ε of 0, since none of the measured crystals is ferroelectric.", "1/ε of titanates and KTaO₃ at room temperature, in r²SCAN+rVV10, PBEsol and the LDA: 5 values are off by a mean 46%, 61% and 32%, or with signs −43%, −61% and −12% (mark 20%). That misses. Scored again afterwards, with each polar cell's own permittivity: 5 values are off by a mean 36%, 42% and 32%, or with signs −33%, −41% and −12%.", "1/ε of rutile, titanates and BaZrO₃ under 50 K, in r²SCAN+rVV10, PBEsol and the LDA: 6 values are off by a mean 32%, 49% and 31%, or with signs −27%, −49% and −2.7% (mark 20%). That misses.", "1/ε between undoped oxides or their axes, in r²SCAN+rVV10, PBEsol and the LDA: 20 changes are off by 23%, 24% and 26% of their mean size (mark 50%); the sign is right in 20, 20 and 20 of 20 (mark 80%). That passes. Scored again afterwards, with each polar cell's own permittivity: 20 changes are off by 24%, 26% and 26% of their mean size; the sign is right in 20, 19 and 20 of 20.", "Whether a crystal, alloy or strained film is ferroelectric when cold, in r²SCAN+rVV10, PBEsol and the LDA: it's right in 17, 15 and 17 of 19 (mark 80%). That passes.", "Anatase's soft mode under strain, with no measurement on strained rutile, in r²SCAN+rVV10, PBEsol and the LDA: 3 changes are off by 113%, 121% and 62% of their mean size (mark 50%); the sign is right in 3, 3 and 3 of 3 (mark 100%). That misses.", "SrTiO₃'s permittivity between ±1 MV/cm at room temperature, from a fit that is probably extrapolated, and which of two directions in rutile a field lowers more, in r²SCAN+rVV10, PBEsol and the LDA: 1 value is off by 39%, 54% and 17%, or with signs 39%, 54% and 17% (mark 30%); the sign is right in 1, 1 and 1 of 1 (mark 100%). That misses.", "Undoped oxides' soft modes at room temperature, in r²SCAN+rVV10, PBEsol and the LDA: 11 values are off by a mean 17%, 27% and 15%, or with signs −14%, −27% and −9% (mark 15%). That misses.", "Lattice constants from rutile to RuO₂, IrO₂ and SnO₂, in r²SCAN+rVV10, PBEsol and the LDA: 6 changes are off by 10%, 17% and 16% of their mean size (mark 20%); the sign is right in 6, 6 and 6 of 6 (mark 100%). That passes.", "Undoped oxides' lattice constants at room temperature, in r²SCAN+rVV10, PBEsol and the LDA: 12 values are off by a mean 0.2%, 0.3% and 1.2%, or with signs −0.2%, −0.3% and −1.2% (mark 0.5%). That passes.", "Undoped oxides' optical permittivity, which for the first method is PBEsol's on its structure, in r²SCAN+rVV10, PBEsol and the LDA: 7 values are off by a mean 15%, 16% and 15%, or with signs 15%, 16% and 15% (mark 10%). That misses.", "Undoped oxides' gaps, mostly optical ones, in HSE06, the dielectric-dependent hybrid, r²SCAN+rVV10, PBEsol and the LDA: 18 values are off by a mean 8%, 6%, 29%, 42% and 40%, or with signs −2.6%, 3.0%, −29%, −42% and −40% (mark 10%); 11 changes are off by 38%, 20%, 38%, 48% and 43% of their mean size (mark 50%); the sign is right in 10, 11, 10, 9 and 10 of 11 (mark 80%). That passes.", "A ferroelectric cell's permittivity is that of one frozen domain. So a dopant or strain that makes it more polar can lower it here, and yet raise it at room temperature, by bringing the Curie point nearer. No such permittivity has a check against measurements.", "A finer k-mesh moved a soft mode's force constant by up to 0.1 eV/Å² in rutile, anatase and SrTiO₃, which is about 3% of a permittivity of 100, and 30% of one of 1,000. Equivalent axes can differ by as much. Four cases were repeated whole on finer meshes, which moved their gaps by under 1%.", "In the first 63 repeats in Quantum ESPRESSO, with other potentials, PBEsol's 1/ε differed by a median 3%. Soft crystals differed more: KTaO₃'s permittivity was about 330 here and 2,500 there, and BaO's 109 and 75.", "The learned potential slightly favours polar forms. Of the first 135 cells that were searched again from another seed, two ended lower, by 1 and 4 meV per formula unit. "], "doubts": ["Some of these results are doubtful; see the notes after them."], "static_permittivity_normal_to_the_film": {"r²SCAN+rVV10": 123, "PBEsol": 121, "LDA": 156}, "static_permittivity_along_a_b_c": {"r²SCAN+rVV10": [194, 194, 123], "PBEsol": [182, 182, 121], "LDA": [205, 205, 156]}, "mean_static_permittivity": {"r²SCAN+rVV10": 170, "PBEsol": 161, "LDA": 189}, "principal_static_permittivities": {"r²SCAN+rVV10": [25.3, 123, 362], "PBEsol": [25.4, 121, 338], "LDA": [30.2, 156, 380]}, "optical_permittivity_along_a_b_c": {"PBEsol on the r²SCAN+rVV10 structure": [7.07, 7.07, 7.49], "PBEsol": [7.04, 7.04, 7.48], "LDA": [7.28, 7.28, 7.73]}, "normal to the film": {"static_permittivity's_numerical_range": {"r²SCAN+rVV10": [115, 133], "PBEsol": [113, 130], "LDA": [144, 170]}, "permittivity_between_fields_of_±1_MV_per_cm": {"r²SCAN+rVV10": 121, "PBEsol": 119, "LDA": 149}, "polarisation_gained_in_each_field_uC_per_cm2": {"r²SCAN+rVV10": [10.65, 10.65], "PBEsol": [10.48, 10.48], "LDA": [13.06, 13.06]}, "energy_stored_in_each_field_J_per_cm3": {"r²SCAN+rVV10": [5.26, 5.26], "PBEsol": [5.18, 5.18], "LDA": [6.38, 6.38]}}, "soft_mode_along_a_b_c_per_cm": {"r²SCAN+rVV10": [45, 45, 72], "PBEsol": [45, 45, 70], "LDA": [45, 45, 69]}, "its_share_of_the_ions'_permittivity": {"r²SCAN+rVV10": [0.9, 0.9, 0.74], "PBEsol": [0.89, 0.89, 0.72], "LDA": [0.89, 0.89, 0.77]}, "the_cell's_lowest_and_highest_optical_vibration_per_cm": {"PBEsol": [38, 784]}, "gap_eV": {"r²SCAN+rVV10": 2.41, "PBEsol": 2.07, "LDA": 1.83, "HSE06": 3.28, "dielectric-dependent hybrid": 3.16}, "dielectric-dependent_hybrid's_share_of_exact_exchange": 0.139, "space_group": {"r²SCAN+rVV10": "Amm2, with a polar distortion", "PBEsol": "Amm2, with a polar distortion", "LDA": "Amm2, with a polar distortion"}, "a_b_c_A": {"r²SCAN+rVV10": [4.066, 4.066, 3.838], "PBEsol": [4.071, 4.071, 3.826], "LDA": [4.001, 4.001, 3.815]}, "angles_deg": {"r²SCAN+rVV10": [90.0, 90.0, 90.0], "PBEsol": [90.0, 90.0, 90.0], "LDA": [90.0, 90.0, 90.0]}, "volume_per_formula_unit_A3": {"r²SCAN+rVV10": 63.45, "PBEsol": 63.39, "LDA": 61.07}, "mean_polar_shift_of_Ti_along_a_b_c_A": {"r²SCAN+rVV10": [-0.222, 0.222, 0.0], "PBEsol": [-0.225, 0.225, 0.0], "LDA": [-0.197, 0.197, 0.0]}, "polarisation_of_the_ions'_shifts_by_formal_charges_uC_per_cm2": {"r²SCAN+rVV10": 53.7, "PBEsol": 54.6, "LDA": 49.9}, "mean_angle_at_the_anions_that_join_octahedra_deg": {"r²SCAN+rVV10": 165.2, "PBEsol": 165.0, "LDA": 166.4}, "as_a_film": {"normal_along_a_b_c": [0.0, 0.0, 1.0], "mean_stress_in_the_plane_GPa": {"r²SCAN+rVV10": 2.9, "PBEsol": 3.0, "LDA": 3.1}, "energy_over_the_stress-free_cell_meV_per_formula_unit": {"r²SCAN+rVV10": 53.3, "PBEsol": 56.3, "LDA": 35.2}}, "what_explains_them_in_r²SCAN+rVV10": {"by_element": {"Pb": {"mean_bond_A": 2.676, "shortest_bond_A": 2.409, "coordination": 8.6, "largest_shift_A": 0.44, "mean_PBEsol_born_charge_along_a_b_c_e": [3.68, 3.68, 3.76]}, "Ti": {"mean_bond_A": 1.911, "shortest_bond_A": 1.833, "coordination": 4.6, "largest_shift_A": 0.31, "mean_PBEsol_born_charge_along_a_b_c_e": [5.51, 5.51, 6.28]}, "O": {"largest_shift_A": 0.03, "mean_PBEsol_born_charge_along_a_b_c_e": [-3.06, -3.06, -3.34]}}, "framework's_bonds": {"ideal": 24, "lost": 0, "new": 0}, "valence_edge": {"over_the_mean_potential_at_the_oxygen_cores_eV": 122.94, "elements'_shares": {"O": 0.66, "Pb": 0.33}}, "conduction_edge": {"over_the_mean_potential_at_the_oxygen_cores_eV": 125.35, "elements'_shares": {"Ti": 0.92, "O": 0.08}}}, "changes": {"from": "perovskite PbTiO₃, as a (001) film at 0% biaxial strain", "1000 over the static permittivity normal to the film": {"r²SCAN+rVV10": 5.6, "PBEsol": 5.3, "LDA": 5.7, "methods_agree_on_the_sign": "yes"}, "1000 over the mean static permittivity": {"r²SCAN+rVV10": 2.9, "PBEsol": 2.7, "LDA": 3.8, "methods_agree_on_the_sign": "yes"}, "the permittivity between fields of ±1 MV/cm normal to the film": {"r²SCAN+rVV10": -176.0, "PBEsol": -148.0, "LDA": -280.0, "methods_agree_on_the_sign": "yes"}, "the gap, in eV": {"r²SCAN+rVV10": 0.15, "PBEsol": 0.16, "LDA": 0.12, "HSE06": 0.16, "dielectric-dependent hybrid": 0.21, "methods_agree_on_the_sign": "yes"}}, "r²SCAN+rVV10_structure": {"cell_A": [[4.066, 0.0, 3.838], [-4.066, 0.0, 3.838], [0.0, -8.132, 0.0]], "fractional_positions": {"Pb": "0.9751 0.0249 0.4752; 0.9751 0.0249 0.9752; 0.4751 0.5249 0.4752; 0.4751 0.5249 0.9752", "Ti": "0.9857 0.5143 0.7357; 0.9857 0.5143 0.2357; 0.4857 0.0143 0.7357; 0.4857 0.0143 0.2357", "O": "0.0116 0.4884 0.5118; 0.0116 0.4884 0.0118; 0.2618 0.2382 0.7616; 0.5116 0.9884 0.5118; 0.2618 0.2382 0.2616; 0.5116 0.9884 0.0118; 0.2657 0.7343 0.7657; 0.2657 0.7343 0.2657; 0.7657 0.2343 0.7657; 0.7618 0.7382 0.7616; 0.7657 0.2343 0.2657; 0.7618 0.7382 0.2616"}}, "notes_on_the_results": {"doubts": ["In r²SCAN+rVV10, PBEsol and the LDA the cell is polar, so its permittivity may be a frozen ferroelectric's, and far from that at room temperature."]}, "run_times": ["a search with the learned potential PET-MAD, 2 runs (20 atoms): 76 to 78 s each on 16 vCPUs (AMD EPYC).", "PBEsol relaxation in VASP, 4 runs (20 atoms): 95 to 377 s each on 16 vCPUs (AMD EPYC).", "PBEsol forces on displaced atoms in VASP, 3 runs (20 atoms): 895 to 1,045 s each on 16 vCPUs (AMD EPYC).", "r²SCAN+rVV10 relaxation in VASP, 2 runs (20 atoms): 903 to 1,082 s each on 16 vCPUs (AMD EPYC).", "PBEsol permittivity and Born charges by perturbation theory in VASP, 3 runs (20 atoms): 1,038 to 1,710 s each on 16 vCPUs (AMD EPYC, Intel Xeon).", "r²SCAN+rVV10 forces on displaced atoms in VASP, 4 runs (20 atoms): 616 to 1,059 s each on 16 vCPUs (AMD EPYC, Intel Xeon).", "r²SCAN+rVV10 relaxation under constant forces in VASP (20 atoms): 985 s on 16 vCPUs (AMD EPYC).", "r²SCAN+rVV10 levels on a fine mesh in VASP (20 atoms): 297 s on 16 vCPUs (AMD EPYC).", "PBEsol relaxation under constant forces in VASP (20 atoms): 265 s on 16 vCPUs (Intel Xeon).", "PBEsol levels on a fine mesh in VASP, 3 runs (20 atoms): 129 to 345 s each on 16 vCPUs (AMD EPYC, Intel Xeon).", "LDA relaxation in VASP, 2 runs (20 atoms): 297 to 854 s each on 16 vCPUs (AMD EPYC, Intel Xeon).", "LDA forces on displaced atoms in VASP, 2 runs (20 atoms): 510 to 1,448 s each on 16 vCPUs (AMD EPYC, Intel Xeon).", "LDA permittivity and Born charges by perturbation theory in VASP (20 atoms): 913 s on 16 vCPUs (AMD EPYC).", "LDA relaxation under constant forces in VASP (20 atoms): 201 s on 16 vCPUs (AMD EPYC).", "LDA levels on a fine mesh in VASP (20 atoms): 220 s on 16 vCPUs (AMD EPYC).", "HSE06 single point in VASP, 2 runs (20 atoms): 578 to 638 s each on 32 vCPUs (Intel Xeon).", "dielectric-dependent hybrid single point in VASP (20 atoms): 445 s on 32 vCPUs (AMD EPYC)."]}